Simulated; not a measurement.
{"formula": "Ba3SrRu2O9", "space_group": "C2/c", "property": "refractive index and optical absorption", "method": {"name": "r²SCAN by independent particles, moved to HSE06's gap, without excitons, local fields, phonons or spin–orbit coupling", "program": "dft", "known_error": "We have no test on magnets, and in our tests on 54 other crystals with direct gaps over 1.2 eV, it missed the refractive index measured below the gap by 3% on average."}, "notes": ["In a magnet one shift for all transitions is crude, and those within an ion's own shell, which colour many such crystals, are missing.", "The onsets share the error of HSE06's gap. In our one test on a magnet of a 4d or 5d metal HSE06's gap was about 2 eV wider than the measured one, and in 44 magnetic insulators of 3d metals it missed by 0.7 eV on average.", "Coordinates of k are in the reciprocal axes of the conventional cell.", "The remaining notes are on the crystal's structure and ground state.", "r²SCAN can choose the wrong magnetic order, or give one to a crystal that really has none."], "caution": "The crystal's structure or ground state is in some doubt; see the notes after the results.", "values": {"refractive_index_at_long_wavelengths": 2.19, "electronic_permittivity": 4.8, "refractive_index_at_589_nm": 2.32, "refractive_index_at_589_nm_by_polarisation": {"along b": 2.26, "along a": 2.26, "along c": 2.44}, "birefringence_at_long_wavelengths": 0.105, "birefringence_at_589_nm": 0.177, "abbe_number": 9.0, "onset_of_direct_absorption_at_1_per_μm_eV": 2.88, "onset_above_band_gap_eV": 0.06, "onset_of_direct_absorption_at_10_per_μm_eV": 3.07, "direct_absorption_at_589_nm_per_μm": 0, "efficiency_of_an_ideal_solar_cell_0.5_μm_thick_by_direct_absorption_percent": 5.7}, "structure": {"cell": {"a": 5.999, "b": 10.322, "c": 15.073, "beta": 92.1}, "sites": [["Ba", "4e", 0, 0.0071, 0.25], ["Ba", "8f", 0.01, 0.3346, 0.6025], ["Sr", "4a", 0, 0, 0], ["Ru", "8f", 0.0224, 0.3333, 0.1608], ["O", "4e", 0, 0.485, 0.25], ["O", "8f", 0.0492, 0.1759, 0.0995], ["O", "8f", 0.1785, 0.4057, 0.4241], ["O", "8f", 0.222, 0.2613, 0.2638], ["O", "8f", 0.2249, 0.0935, 0.8908]], "relaxed_in": "r²SCAN", "starting_structure": "a calculated one from the Materials Project"}, "ground_state": {"method": "r²SCAN", "program": "dft", "energy_above_hull_meV_per_atom": 0, "magnetic_order": "antiferromagnetic"}, "notes_on_the_results": {"notes": ["Every transition is moved up by 1.32 eV, which makes the least direct gap 2.81 eV, as in HSE06. That is also its band gap.", "The transition across r²SCAN's least direct gap, at the zone-boundary point k = (0.5, 0.5, 0), is forbidden or nearly so: its Kane energy 2|p|²/m is under 0.01 eV. No transition at that point up to 3.0 eV higher has a mean Kane energy of 1 eV.", "The polarisations' onsets lie close together: their spread, from where one reaches 1 per μm to where all do, is 0.08 eV.", "Up to 10 eV, the mean ε₂, smoothed, has 6 peaks, of which the lowest in energy and the most prominent are 4.4 at 3.2 eV, 4.2 at 4.5 eV, 5.5 at 6.9 eV and 7.2 at 8.8 eV.", "Sunlight (AM1.5G) offers 3.0 mA/cm² above the band gap of 2.81 eV, of which a film 500 nm thick on a mirror, with no reflection at its front, absorbs 2.5. With only the radiative loss of a perfect absorber with that gap, a film's efficiency would be 5.7%.", "The remaining notes are on the crystal's structure and ground state.", "Without a U, the gap in r²SCAN of a compound with moments on an open d shell can be several times too narrow.", "The ground state leaves out spin–orbit coupling, which is strong on Ru, and can change or remove the moments, and with them the order and any gap."]}, "run_times": {"this_property": ["HSE06 single point with band energies (30 atoms, 24 k-points, bands at 2 k-points, spin-polarised): 2.8 min on 16 vCPUs (AMD EPYC).", "r²SCAN single point with independent-particle optics, 2 runs (30 atoms, 96 k-points, spin-polarised): 1.8 min (1 k-point for the optics, 100 empty bands) and 38 min (157 empty bands) on 16 vCPUs (AMD EPYC).", "Together these used 11 vCPU-hours."]}}